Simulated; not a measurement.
{"formula": "La2AgGa3Al4", "space_group": "P-4m2", "property": "relaxed structure and formation energy", "method": {"name": "r²SCAN", "program": "dft", "known_error": "On alloys and other crystals with few anions or none in our tests, it missed measured formation enthalpies by 0.05 eV per atom and volumes by 1.5% on average. Its competing phases and elements may have used any of our builds. Put on one zero, their energies agreed within 0.13 meV per atom in nine of ten, but about one magnetic run in fifty ended in another state."}, "notes": ["A learned potential took the relaxation's first steps, and DFT finished it. No distortion of lower symmetry was looked for, except any that an order of spins or orbitals brings, so the crystal may be unstable against one.", "The hull is built from a list of measured and predicted phases of these elements, in the same method. Most of those were relaxed by a learned potential and then loosely by DFT, which in a few left the potential's cell as it was.", "In our tests the cohesive energies of 22 transition metals missed by 0.4 eV per atom on average, and a compound carries its elements' errors in proportion.", "The states at the Fermi level are averaged over about 0.1 eV.", "A label such as Ga1 counts that element's sites, in the structure's order.", "The formation energy is relative to double hcp La, fcc Ag, α-Ga and fcc Al.", "Our list of phases has no other structure of this formula, so none was compared."], "structure": {"cell": {"a": 4.365, "c": 10.775}, "sites": [["La", "2g", 0, 0.5, 0.2501], ["Ag", "1a", 0, 0, 0], ["Ga", "1b", 0.5, 0.5, 0], ["Ga", "2g", 0, 0.5, 0.6355], ["Al", "1c", 0.5, 0.5, 0.5], ["Al", "1d", 0, 0, 0.5], ["Al", "2g", 0, 0.5, 0.8695]], "relaxed_in": "r²SCAN", "before_relaxation": {"source": "a calculated one from the Alexandria database", "space_group": "P-4m2", "cell": {"a": 4.384, "c": 10.824}, "sites": [["La", "2g", 0, 0.5, 0.2498], ["Ag", "1a", 0, 0, 0], ["Ga", "1b", 0.5, 0.5, 0], ["Ga", "2g", 0, 0.5, 0.6357], ["Al", "1c", 0.5, 0.5, 0.5], ["Al", "1d", 0, 0, 0.5], ["Al", "2g", 0, 0.5, 0.8687]]}}, "values": {"formation_energy_eV_per_atom": -0.522, "energy_above_hull_meV_per_atom": 13, "cohesive_energy_eV_per_atom": 3.88, "band_gap_eV": 0.0, "states_at_fermi_level_per_eV_per_atom": 0.23, "unenhanced_sommerfeld_coefficient_mJ_per_K2_per_mol_of_atoms": 0.54, "density_g_per_cm3": 5.68, "volume_Å3_per_atom": 20.53, "magnetic_order": "none", "dimensions_of_bonding": 3, "is_polar": false, "nearest_neighbours_Å": {"Ga–Al": 2.52, "Ag–Al": 2.6, "La–Ga": 3.32}, "neighbours": {"La": "6 Ga (4 at 3.32 and 2 at 3.47 Å), 8 Al (4 at 3.35 and 4 at 3.47 Å) and 2 Ag at 3.47 Å", "Ag": "4 Al at 2.60 Å, 4 Ga at 3.09 Å and 4 La at 3.47 Å [distorted cuboctahedron]", "Ga1": "4 Al at 2.60 Å, 4 Ag at 3.09 Å and 4 La at 3.47 Å [distorted cuboctahedron]", "Ga2": "5 Al (1 at 2.52 and 4 at 2.63 Å) and 4 La at 3.32 Å", "Al1 and Al2": "4 Ga at 2.63 Å, 4 Al at 3.09 Å and 4 La at 3.47 Å [distorted cuboctahedron]", "Al3": "3 Ga (1 at 2.52 and 2 at 2.60 Å), 2 Ag at 2.60 Å and 4 La at 3.35 Å"}, "lowest_mixture_of_other_formulas": [{"formula": "LaGa2Al2", "space_group": "I4/mmm", "share_of_atoms": 0.5, "formation_energy_eV_per_atom": -0.551, "structure_is_from": "the Materials Project"}, {"formula": "LaAgGa2Al", "space_group": "I-4m2", "share_of_atoms": 0.25, "formation_energy_eV_per_atom": -0.57, "structure_is_from": "Alexandria"}, {"formula": "LaAgAl3", "space_group": "I4mm", "share_of_atoms": 0.25, "formation_energy_eV_per_atom": -0.47, "structure_is_by_analogy": true}], "energy_above_that_mixture_meV_per_atom": 13}, "notes_on_the_results": {"notes": ["No lower state came from starting with parallel or opposed spins.", "It has no gap, as the valence and conduction bands overlap, by at least 0.53 eV."]}, "run_times": {"relaxation_and_ground_state": ["The learned potential PET-MAD, first guess at the structure, which DFT may not use (10 atoms): 13 s on 4 vCPUs (Intel Xeon).", "r²SCAN single point, 8 runs (10 atoms): from 10 s (196 k-points, light settings) to 29 s (192 k-points, spin-polarised, light settings) on 4 vCPUs (AMD EPYC), summing to 2.4 min.", "r²SCAN single point, 4 runs (20 atoms, spin-polarised, light settings): from 14 s (98 k-points) to 21 s (96 k-points) on 16 vCPUs (AMD EPYC), summing to 68 s.", "r²SCAN relaxation (10 atoms, 196 k-points, 5 steps): 10 s on 16 vCPUs (AMD EPYC).", "r²SCAN single point with band energies, 2 runs (10 atoms, 256 k-points): 14 s (bands at 121 k-points) and 18 s (bands at 357 k-points) on 16 vCPUs (AMD EPYC).", "r²SCAN single point with band energies, 2 runs (10 atoms, 256 k-points): 21 s (bands at 18 k-points) and 26 s (bands at 35 k-points) on 4 vCPUs (AMD EPYC).", "Together these used 43 vCPU-minutes."]}}